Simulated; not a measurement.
{"formula": "W2C", "space_group": "P-31m", "property": "phonon spectrum", "method": {"name": "harmonic phonons by finite displacements in r²SCAN", "program": "The DFT code for the forces and phonopy 4.13 for the interpolation, with our own scripts for the force constants and sums", "known_error": "In our tests on crystals that r²SCAN makes metals without moments, the entropy at 298 K was typically 2% from the measured one and at worst 13% too low (13 crystals), the highest optical frequency at Γ, without any longitudinal shift, typically 4% and at worst 14% (14), and the zone's boundary wasn't tested."}, "notes": ["The force constants are from frozen waves at 8 distinct wavevectors, on a superlattice that is at least 14 Å across.", "The electrons are smeared by 0.15 eV, which weakens any anomaly that comes from the Fermi surface.", "The sums over the modes are given whether or not the crystal survives to each temperature, and leave out anharmonicity, thermal expansion and the electrons' part.", "The k-points can move a metal's low modes far: in our tests a denser mesh raised one by half in one metal, and made a large imaginary one real in another.", "An instability that the Fermi surface causes between the calculated wavevectors could be missed, as could a weak one to a uniform strain.", "The Debye temperature is that of a Debye spectrum with the same mean frequency, and can lie far from the usual one, which rests on the sound waves.", "The dispersion's lines are in the reciprocal axes of the conventional cell, and run from Γ up to the wave that doubles the primitive cell. A point with * is interpolated, which is least sure for the lowest branches, and can make a real mode imaginary.", "The values leave out spin–orbit coupling."], "caution": "The crystal's structure or ground state is in some doubt; see the notes after the results.", "structure": {"cell": {"a": 5.226, "c": 4.744}, "sites": [["W", "6k", 0.3321, 0, 0.2476], ["C", "1a", 0, 0, 0], ["C", "2d", "1/3", "2/3", 0.5]], "relaxed_in": "r²SCAN", "starting_structure": "a calculated one from the Open Quantum Materials Database"}, "values": {"has_imaginary_modes": false, "highest_frequency_cm-1": 740, "optical_frequencies_at_gamma_cm-1": [101, 101, 118, 118, 125, 136, 136, 137, 137, 160, 160, 163, 163, 183, 244, 616, 646, 646, 648, 665, 692, 692, 728, 728], "frequencies_at_zone_boundary_cm-1": {"A": [81, 81, 83, 83, 113, 128, 129, 129, 136, 137, 137, 158, 158, 174, 174, 185, 188, 199, 593, 634, 649, 654, 654, 662, 662, 722, 722], "L": [81, 83, 84, 86, 103, 108, 114, 119, 128, 131, 133, 142, 144, 150, 162, 200, 201, 210, 624, 633, 641, 673, 674, 683, 686, 723, 729], "M": [92, 92, 98, 98, 110, 111, 114, 125, 131, 135, 143, 146, 147, 152, 159, 166, 200, 215, 621, 624, 641, 664, 666, 669, 682, 723, 740]}, "dispersion_cm-1": {"(ζ, 0, 0)": {"ζ = 0": [0, 0, 0, 101, 101, 118, 118, 125, 136, 136, 137, 137, 160, 160, 163, 163, 183, 244, 616, 646, 646, 648, 665, 692, 692, 728, 728], "ζ = 1/4*": [57, 62, 93, 97, 104, 113, 117, 123, 125, 135, 140, 140, 154, 160, 162, 166, 181, 235, 622, 634, 644, 654, 660, 680, 690, 726, 733], "ζ = 1/2": [92, 92, 98, 98, 110, 111, 114, 125, 131, 135, 143, 146, 147, 152, 159, 166, 200, 215, 621, 624, 641, 664, 666, 669, 682, 723, 740]}, "(ζ, ζ, 0)": {"ζ = 0": [0, 0, 0, 101, 101, 118, 118, 125, 136, 136, 137, 137, 160, 160, 163, 163, 183, 244, 616, 646, 646, 648, 665, 692, 692, 728, 728], "ζ = 1/3*": [83, 91, 91, 101, 115, 115, 119, 131, 138, 138, 143, 145, 145, 152, 152, 197, 197, 204, 623, 623, 641, 658, 658, 664, 698, 732, 732], "ζ = 1/2": [92, 92, 98, 98, 110, 111, 114, 125, 131, 135, 143, 146, 147, 152, 159, 166, 200, 215, 621, 624, 641, 664, 666, 669, 682, 723, 740]}, "(0, 0, ζ)": {"ζ = 0": [0, 0, 0, 101, 101, 118, 118, 125, 136, 136, 137, 137, 160, 160, 163, 163, 183, 244, 616, 646, 646, 648, 665, 692, 692, 728, 728], "ζ = 1/4*": [48, 48, 88, 91, 91, 115, 125, 125, 136, 136, 137, 152, 153, 153, 171, 171, 184, 230, 604, 641, 644, 644, 655, 677, 677, 725, 725], "ζ = 1/2": [81, 81, 83, 83, 113, 128, 129, 129, 136, 137, 137, 158, 158, 174, 174, 185, 188, 199, 593, 634, 649, 654, 654, 662, 662, 722, 722]}}, "density_of_states": {"bin_width_cm-1": 40, "percent_of_modes": [0, 4, 21, 29, 8, 4, 0, 0, 0, 0, 0, 0, 0, 0, 0, 7, 14, 5, 6]}, "mean_frequency_cm-1": 312, "mean_frequency_by_element_cm-1": {"W": 139, "C": 656}, "debye_temperature_of_the_mean_frequency_K": 598, "widest_gap_cm-1": 349, "branch_groups": [{"branches": 18, "range_cm-1": [0, 244], "kinetic_energy_percent": {"W": 99}}, {"branches": 9, "range_cm-1": [593, 740], "kinetic_energy_percent": {"C": 97}}], "zero_point_energy_meV_per_atom": 58.0, "vibrational_free_energy_meV_per_atom": {"50 K": 58, "100 K": 55, "200 K": 40, "298 K": 16, "600 K": -93, "1000 K": -293}, "vibrational_entropy_J_per_K_mol_atoms": {"50 K": 2.6, "100 K": 9.1, "200 K": 19.2, "298 K": 26.6, "600 K": 41.7, "1000 K": 53.9}, "isochoric_heat_capacity_J_per_K_mol_atoms": {"50 K": 6.1, "100 K": 12.4, "200 K": 16.9, "298 K": 19.8, "600 K": 23.2, "1000 K": 24.3}, "isochoric_specific_heat_at_298_K_J_per_g_K": 0.156, "mean_on_site_force_constant_N_per_m": {"W": 265, "C": 311}, "rms_displacement_along_one_axis_at_298_K_Å": {"W": 0.056, "C": 0.06}, "rms_displacement_along_one_axis_at_0_K_Å": {"W": 0.027, "C": 0.049}, "rms_displacement_by_axis_at_298_K_Å": {"W": {"c": 0.054, "perpendicular to c": 0.056}, "C": {"c": 0.065, "perpendicular to c": 0.058}}}, "measured": ["Measured on W2C (phase not stated): Debye temperature 330 K.", "Measured on W2C (phase not stated): standard entropy 19.5 cal/(mol K) (298 K).", "Measured on W2C (β): standard entropy 81.6 J/(mol K) (single crystal)."], "ground_state": {"method": "r²SCAN", "program": "dft", "energy_above_hull_meV_per_atom": 127, "magnetic_order": "none"}, "notes_on_the_results": {"notes": ["The zone's boundary is listed only where a wave doubles the cell. The softest mode there has 100% of its kinetic energy on W, and moves the atoms mostly perpendicular to c. W moves furthest.", "The remaining notes are on the crystal's structure and ground state.", "Another structure of this formula, one from the Materials Project in space group Pbcn, lies 16 meV per atom below the crystal."]}, "run_times": {"this_property": ["r²SCAN single point (9 atoms, 1,200 k-points): 24 s on 4 vCPUs (AMD EPYC).", "r²SCAN single point, 54 runs: from 26 s (9 atoms, 1,200 k-points) to 5.5 min (54 atoms, 200 k-points) on 16 vCPUs (AMD EPYC), summing to 1.9 h.", "phonopy, phonon spectrum and thermal properties from given force constants (9 atoms): 2 s on 4 vCPUs (Intel Xeon).", "phonopy, phonon density of states from given force constants (9 atoms): 1 s on 4 vCPUs (Intel Xeon).", "phonopy, phonon dispersion from given force constants (9 atoms): 1 s on 4 vCPUs (Intel Xeon).", "Together these used 31 vCPU-hours."]}}